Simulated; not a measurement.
{"formula": "YSc3Se2", "space_group": "C2/m", "property": "electric field gradients and quadrupole couplings", "method": {"name": "r²SCAN", "program": "dft", "known_error": "These runs use the DFT code's usual PAW data, as the ground state did."}, "notes": ["The gradients are for atoms at rest. Vzz is the tensor's principal value of largest size. A coupling is the size of eQVzz/h, for the isotope's tabulated quadrupole moment Q (Stone, IAEA, INDC(NDS)-0833, 2021). A site's number counts its element's sites in the structure's order.", "The gradients are those of the magnetic state, whose order, uneven filling of the orbitals or slight distortion can give a site a gradient or an asymmetry that the structure's symmetry forbids. Where it makes a site's atoms differ, the largest is given. An NQR line leaves out the hyperfine field of that order, which would split it."], "caution": "Some of these results are doubtful; see the notes after them.", "structure": {"cell": {"a": 15.007, "b": 3.809, "c": 10.115, "beta": 109.3}, "sites": [["Y", "4i", 0.1215, 0, 0.0428], ["Sc", "4i", 0.0589, 0, 0.4028], ["Sc", "4i", 0.2836, 0, 0.6202], ["Sc", "4i", 0.3725, 0, 0.3293], ["Se", "4i", 0.2301, 0, 0.8497], ["Se", "4i", 0.4843, 0, 0.8215]], "relaxed_in": "r²SCAN", "starting_structure": "a calculated one from the Alexandria database"}, "values": {"sites": {"Y": {"Vzz_1e21_V_per_m2": -3.35, "asymmetry": 0.4}, "Sc1": {"Vzz_1e21_V_per_m2": -1.42, "asymmetry": 0.94, "Vzz_axis": "at 70° to its shortest bond (to Se)", "isotope": "45Sc", "quadrupole_coupling_size_MHz": 7.53, "highest_NQR_line_MHz": 1.46}, "Sc2": {"Vzz_1e21_V_per_m2": 2.83, "asymmetry": 0.09, "Vzz_axis": "at 80° to its shortest bond (to Se)", "isotope": "45Sc", "quadrupole_coupling_size_MHz": 15.1, "highest_NQR_line_MHz": 3.22}, "Sc3": {"Vzz_1e21_V_per_m2": 2.92, "asymmetry": 0.04, "Vzz_axis": "towards a neighbouring Se", "isotope": "45Sc", "quadrupole_coupling_size_MHz": 15.5, "highest_NQR_line_MHz": 3.33}, "Se1": {"Vzz_1e21_V_per_m2": 2.85, "asymmetry": 0.1}, "Se2": {"Vzz_1e21_V_per_m2": 4.46, "asymmetry": 0.37}}}, "ground_state": {"method": "r²SCAN", "program": "dft", "energy_above_hull_meV_per_atom": 83, "magnetic_order": "antiferromagnetic", "kind_of_order_is_decided_in_this_method": false}, "notes_on_the_results": {"notes": ["At Y, Se1 and Se2, a coarser mesh of k-points may change the gradient by up to a quarter, or by 0.04 × 10²¹ V/m² where it is small.", "Where the asymmetry is near 1, Vzz's sign and axis say little.", "The remaining notes are on the crystal's structure and ground state.", "The magnetic order is undecided, since the lowest states are too close to rank with confidence. Only some starts reach its moments, and DFT often gives such a metal moments that the real one lacks, so this one's may not be real."]}, "run_times": {"this_property": ["r²SCAN single point with electric field gradients (24 atoms, 400 k-points, spin-polarised): 6.1 min on 60 vCPUs (Intel Xeon).", "r²SCAN single point with electric field gradients on a coarser k-mesh as a check (24 atoms, 192 k-points, spin-polarised): 4.3 min on 16 vCPUs (Intel Xeon).", "Together these used 7.3 vCPU-hours."]}}